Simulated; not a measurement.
{"formula": "CoAlSi", "space_group": "P2_1/m", "property": "vacancy", "of": {"defect": "Si vacancy", "ends_as": "Co on Si's site beside a vacancy of Co", "charge": 0}, "method": {"name": "r²SCAN supercell, relaxed in a fixed cell", "program": "dft", "known_error": "In 25 pure metals the vacancy's energy was 0.3 eV from the measured one on average and up to 1.1 eV off; no alloy or metallic compound was checked, and of magnetic compounds only two oxides, whose O vacancies were 0.3 and 0.9 eV too high."}, "notes": ["It is in a supercell of 72 atoms that repeats every 9.5 Å.", "In the compound the chemical potential of Si is at most its element's, and wherever it is lower, the vacancy costs less by as much.", "The remaining notes are on the crystal's structure and ground state.", "r²SCAN puts the magnetic metals Cr, Fe and Co too low in energy beside many of their compounds, so one that has been made can seem unstable, most of all where that element is among its competing phases."], "values": {"formation_energy_with_its_atom_put_in_its_element_eV": 2.02, "the_same_with_no_atom_moved_eV": 2.65, "element_as": "Si (space group Fd-3m)", "change_of_net_moment_muB": 0.0}, "structure": {"cell": {"a": 4.54, "b": 3.862, "c": 4.836, "beta": 108.68}, "sites": [["Co", "2e", 0.1217, 0.25, 0.3876], ["Al", "2e", 0.1496, 0.25, 0.8988], ["Si", "2e", 0.6208, 0.25, 0.399]], "relaxed_in": "r²SCAN", "starting_structure": "a calculated one from the Alexandria database"}, "ground_state": {"method": "r²SCAN", "program": "dft", "energy_above_hull_meV_per_atom": 67, "magnetic_order": "none"}, "notes_on_the_results": {"notes": ["Relaxing moves the nearest atoms: 4 Co by between 2.02 Å inwards and 0.08 Å outwards; 2 Si by 0.25 Å inwards; 1 Al by 0.13 Å inwards. One Co atom moves into the empty site and leaves its own, so the defect is an antisite beside a vacancy of Co. The distances that shorten by 0.4 Å or more, to under 3.6 Å, are 1 Co–Co from 4.54 to 2.46 Å, 2 Co–Co from 3.78 to 2.54 Å, 2 Al–Co from 4.42 to 2.60 Å, 1 Al–Co from 4.53 to 2.89 Å and 1 Si–Si from 3.86 to 3.42 Å.", "A learned potential (PET-OMat) gave DFT its first guess. It also pushed the atoms around this vacancy to look for other minima, and the lowest that it reached in that way led DFT to the form that counts. Such a search can miss a still lower one. Also relaxed: the same site from its first guess, 0.31 eV higher (its largest move is Si's 0.26 Å). That comparison is only on the relaxation's coarser k-points."]}, "run_times": {"this_property": ["The learned potential PET-OMat, relaxations of a supercell with a vacancy (71 atoms, 1 defect position): 25 s on 16 vCPUs (Intel Xeon).", "r²SCAN relaxation in a fixed cell, 3 runs (18 k-points, 5 steps): from 45 s (71 atoms) to 54 s (72 atoms) on 16 vCPUs (AMD EPYC), summing to 2.4 min.", "r²SCAN single point, 7 runs: from 28 s (71 atoms, 18 k-points) to 2.8 min (71 atoms, 180 k-points) on 16 vCPUs (AMD EPYC), summing to 9.6 min.", "r²SCAN single point (6 atoms, 216 k-points): 6 s on 4 vCPUs (AMD EPYC).", "Together these used 3.3 vCPU-hours.", "Its runs, timed or not, include those on the perfect crystal, but not any shared ones behind its element's energy."]}}